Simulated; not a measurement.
{"formula": "KH2C10O8S4", "space_group": "P-1", "property": "Bader charges", "method": {"name": "r²SCAN, with Bader's analysis of the density", "program": "our DFT code", "known_error": "In our tests on over 100 crystals, our DFT code's and VASP's mean charges of an element differed by 0.01 e in the median, and by about 0.3 e at most, in perchlorates, where our DFT code's match a calculation with all the electrons."}, "notes": ["Sites are numbered by element in the order of the structure's list, and are given only where an element's atoms differ by 0.05 e or more.", "A Bader charge is not an oxidation state: in a salt it's usually smaller, and in an alloy it also counts how the atoms share the space.", "Our own script averages the atoms' charges, and gives any maximum of the density on a bond between two like atoms of a non-metal or metalloid to those atoms.", "Electrons between the atoms, as in an electride, count as an atom's unless the density has a maximum there."], "values": {"mean_charges_e": {"K": 0.91, "H": 0.66, "C": 0.59, "O": -1.25, "S": 0.47}, "charges_of_unlike_sites_e": {"C1": -0.36, "C2": 1.83, "C3": -0.16, "C4": -0.17, "C5": 1.8}, "mean_basin_volumes_Å3": {"K": 20.7, "H": 1.2, "C": 8.0, "O": 18.0, "S": 22.3}}, "structure": {"cell": {"a": 5.267, "b": 5.859, "c": 11.259, "alpha": 88.12, "beta": 85.55, "gamma": 85.18}, "sites": [["K", "1a", 0, 0, 0], ["H", "2i", 0.2473, 0.4639, 0.8662], ["C", "2i", 0.0921, 0.5089, 0.4526], ["C", "2i", 0.3287, 0.2187, 0.7301], ["C", "2i", 0.3858, 0.4388, 0.2646], ["C", "2i", 0.4595, 0.6326, 0.3109], ["C", "2i", 0.5167, 0.6861, 0.846], ["O", "2i", 0.1851, 0.2794, 0.8225], ["O", "2i", 0.311, 0.6234, 0.9036], ["O", "2i", 0.3085, 0.0514, 0.6693], ["O", "2i", 0.3632, 0.1574, 0.1246], ["S", "2i", 0.1351, 0.3118, 0.3409], ["S", "2i", 0.2911, 0.7296, 0.4396]], "relaxed_in": "r²SCAN", "starting_structure": "a measured one from the Crystallography Open Database"}, "ground_state": {"method": "r²SCAN", "program": "our DFT code", "energy_above_hull_meV_per_atom": 212, "magnetic_order": "none"}, "notes_on_the_results": {"notes": ["The basins leave out 2% of the cell, where the density is under 0.001 electrons per bohr³.", "The remaining notes are on the crystal's structure and ground state.", "The ground state's Fermi level lies about 0.3 eV above a gap of about 1.5 eV, with 1 electron between them for every 25 atoms, and about 0.3 eV below a gap of about 1.1 eV, with 1 hole between them for every 25 atoms."]}, "run_times": {"this_property": ["Our DFT code, r²SCAN single point with Bader charges (25 atoms, 280 k-points): 36 s on 16 vCPUs (AMD EPYC)."]}}